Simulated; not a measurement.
{"material": "HfO2 with Gd on 6.25% of the cation sites and compensating vacancies on 1.56% of the O sites, as a (001) film at -3% biaxial strain", "series": ["Fluorite oxides with 2 Gd on cation sites and 1 anion vacancy, in a cell of 32 formula units, as a (001) film at -3% strain: the host changes", "HfO2 with 2 X on cation sites and 1 anion vacancy, in a cell of 32 formula units, as a (001) film at -3% strain: the element X changes", "HfO2 with 2 Gd on cation sites and 1 anion vacancy, in a cell of 32 formula units, as a (001) film: the strain changes"], "method": "Plane-wave PAW DFT in our DFT code, with static nuclei, in a neutral periodic cell of 32 formula units, Hf30Gd2O63. Structures were searched with the learned potential PET-MAD, which also proposed the steps, and relaxed on r²SCAN+rVV10's forces at the k-point (¼, ¼, ¼). Values in r²SCAN, PBEsol and LDA are each relaxed again in that functional, on its own lattice, and HSE06's are single points on the r²SCAN+rVV10 structures. Energies, gaps and charges are taken on four k-points that include Γ, after a search for lower electronic states, which also tries spin in the main method, and in the others if the gap is narrow. A gap is between the last filled and the first empty level there, a defect's included. The smooth cutoff is centred at 570 eV, or 510 eV in HSE06. The film is a bulk cell with no surfaces, whose plane is held at this strain from the same composition's stress-free polar phase (positive is tensile). It can stretch and shear out of that plane. The polar phase's long axis is a, its polar and spacer layers alternate along b, and its polar axis is c. Space groups are those of the pure oxides. The starting state was tested for a plateau by relaxing its atoms further, towards 0.001 eV/Å, and then its cell if they moved, and any fall of over 0.5 meV per formula unit was kept. The reversed states and any minimum on a route weren't tested so. The cations are in one fixed quasi-random arrangement. The 4f shell of Gd is held in the core. Coordinations are Hoppe's effective ones, with their weighted bond lengths. The dopants' and vacancies' sites aren't searched again in the reversed state, so it can differ in energy. Uniform reversal is a climbing elastic band on which the rows of anions along c are held in step, as is the ions' net shift along a and b. The atoms are otherwise free. A barrier is its top over the starting state. That top wasn't tested for a second unstable direction, so a lower way may lie beside it. The polarisation is half the charge that a reversal moves along c, by Berry phases. Those phases, and the images' and the reversed state's energies, are at (¼, ¼, ¼). The steepest slope is the field along c at which the band's own path would run downhill throughout. Nothing is relaxed in a field, so it only estimates the intrinsic coercive field. Real films switch by nuclei and moving walls, at lower fields. The free path holds no atoms, and its barrier depends on the cell's size. It was searched with PET-MAD, on which its way between the saddles rests. The other methods have only the saddle that is highest in the main one.", "known_errors": ["The checks against measurements give mean differences, for r²SCAN+rVV10 unless another method is named. Our marks were set beforehand. A value's is in brackets, and changes between compositions or stresses have to be within 50% of their size, with 80% going the right way.", "The polarisation by the tetragonal route, against spontaneous ones inferred from Y-doped HfO2 films: 12% off on 3 values (mark 20%). This met our marks.", "That polarisation, against √3 times the remanent one of (111) HfO2 films with Ce, Y or Zr: 2.1 times as large on 5 values (mark 20%); the changes are 46% off; 2 of 2 go the right way. This missed our marks. A remanent value counts only the part of a film that is polar and switches.", "The steepest slope of a uniform reversal's energy against its polarisation, on the route where it's least, against the coercive fields along c of (111) HfO2 films with Ce, Y or Zr: 7.7 times as large on 5 values (mark 50%). This missed our marks. Films switch by nuclei and moving walls.", "Barriers have no measured values. Other dopants weren't checked, nor the effects of vacancies or strain.", "VASP's r²SCAN+rVV10 differs by 4% on 22 barriers (of 74 meV per formula unit on average).", "In undoped crystals, on 24 barriers (of 106 meV per formula unit on average), the differences from the RPA are 5% for r²SCAN+rVV10, 7% for r²SCAN, 5% for PBEsol, 9% for LDA and 12% for HSE06.", "The free path is searched twice, the second time harder, and the lower sound one is kept. ", "Our DFT code warns that the Berry phases' mesh is coarse, but 2×2×4 k-points changed 15 polarisations by 0.3% at most.", "Another quasi-random arrangement of the dopants changed 48 uniform barriers by 11% on average, and 37 meV per formula unit at most."], "doubts": ["Some of these results are doubtful; see the notes after them."], "starting_state": {"r²SCAN+rVV10": {"a_b_c_A": [5.093, 4.885, 5.183], "angles_deg": [89.6, 89.9, 90.0], "volume_per_cation_site_A3": 32.24, "by_element": {"Gd": {"coordination": 6.3, "bond_A": 2.269, "bader_charge_e": 2.19}, "Hf": {"coordination": 6.7, "bond_A": 2.106, "bader_charge_e": 2.72}, "O": {"coordination": 3.4, "bond_A": 2.109, "bader_charge_e": -1.36}}, "mean_anion_shifts_from_fluorite_A": {"tetragonal_along_a": 0.33, "polar_along_c": 0.293, "antipolar_along_c": 0.295}, "mean_stress_in_the_plane_GPa": -15.2}, "gap_eV": {"r²SCAN+rVV10": 3.78, "HSE06": 4.88}}, "uniform_reversal": {"by the tetragonal structure": {"motion": "The threefold oxygens go back through their fluorite sites, and the same layers end polar.", "barrier_meV_per_formula_unit": {"r²SCAN+rVV10": 74.5, "r²SCAN": 75.0, "PBEsol": 65.5, "LDA": 59.9, "HSE06": 65.5}, "polarisation_uC_per_cm2": {"r²SCAN+rVV10": 57.2, "r²SCAN": 55.9, "PBEsol": 57.3, "LDA": 58.4}, "steepest_slope_as_a_field_there_and_back_MV_per_cm": {"r²SCAN+rVV10": [15.9, 12.0], "r²SCAN": [15.7, 11.9], "PBEsol": [14.2, 11.1], "LDA": [13.6, 9.9]}, "reversed_state's_energy_meV_per_formula_unit": {"r²SCAN+rVV10": 30.3, "r²SCAN": 29.1, "PBEsol": 26.3, "LDA": 27.0}, "r²SCAN+rVV10": {"band": "It began as a straight one by the undistorted tetragonal structure, since a band by way of the relaxed tetragonal minimum was higher.", "anions'_mean_travel_against_the_cations_A": 0.57, "effective_charge_of_an_anion_over_that_travel_e": -2.05, "images": {"charge_switched_uC_per_cm2": [0.0, 6.7, 13.8, 22.7, 34.3, 42.9, 55.7, 71.6, 85.1, 93.3, 100.9, 107.8, 114.4], "energy_meV_per_formula_unit": [0.0, 8.3, 29.6, 54.5, 65.7, 62.4, 56.2, 65.2, 74.3, 68.7, 53.8, 37.5, 30.3], "largest_force_left_eV_per_A": 0.08}}, "top": {"r²SCAN+rVV10": {"a_b_c_A": [5.093, 4.885, 5.168], "angles_deg": [90.9, 90.0, 90.0], "volume_per_cation_site_A3": 32.15, "by_element": {"Gd": {"coordination": 7.0, "bond_A": 2.267, "bader_charge_e": 2.19}, "Hf": {"coordination": 6.7, "bond_A": 2.112, "bader_charge_e": 2.73}, "O": {"coordination": 3.4, "bond_A": 2.118, "bader_charge_e": -1.37}}, "mean_anion_shifts_from_fluorite_A": {"tetragonal_along_a": 0.246, "polar_along_c": -0.121, "antipolar_along_c": -0.092}, "mean_stress_in_the_plane_GPa": -16.0}, "gap_eV": {"r²SCAN+rVV10": 4.03, "HSE06": 5.16}}}, "with the layers changing roles": {"motion": "The spacer layers turn polar as the polar ones turn into spacers. Halfway is the Pbcn structure, or the tetragonal one where the antipolar shift vanishes.", "barrier_meV_per_formula_unit": {"r²SCAN+rVV10": 74.9, "r²SCAN": 74.6, "PBEsol": 66.4, "LDA": 61.7, "HSE06": 65.8}, "polarisation_uC_per_cm2": {"r²SCAN+rVV10": 58.3, "r²SCAN": 56.8, "PBEsol": 58.2, "LDA": 59.5}, "steepest_slope_as_a_field_there_and_back_MV_per_cm": {"r²SCAN+rVV10": [15.8, 10.9], "r²SCAN": [15.8, 10.4], "PBEsol": [14.2, 9.4], "LDA": [13.6, 8.9]}, "reversed_state's_energy_meV_per_formula_unit": {"r²SCAN+rVV10": 28.1, "r²SCAN": 27.6, "PBEsol": 27.1, "LDA": 28.7}, "antipolar_shift_near_halfway_A": {"r²SCAN+rVV10": 0.02, "r²SCAN": 0.02, "PBEsol": 0.02, "LDA": 0.02}, "r²SCAN+rVV10": {"anions'_mean_travel_against_the_cations_A": 0.581, "effective_charge_of_an_anion_over_that_travel_e": -2.05, "images": {"charge_switched_uC_per_cm2": [0.0, 10.2, 21.2, 34.1, 51.1, 69.7, 82.7, 89.1, 94.9, 99.8, 104.5, 110.0, 116.6], "energy_meV_per_formula_unit": [0.0, 17.9, 51.0, 65.9, 55.9, 64.3, 74.9, 72.1, 65.4, 57.4, 47.8, 35.8, 28.1], "largest_force_left_eV_per_A": 0.08}}, "top": {"r²SCAN+rVV10": {"a_b_c_A": [5.093, 4.885, 5.169], "angles_deg": [90.1, 90.7, 90.0], "volume_per_cation_site_A3": 32.15, "by_element": {"Gd": {"coordination": 7.0, "bond_A": 2.279, "bader_charge_e": 2.19}, "Hf": {"coordination": 6.6, "bond_A": 2.11, "bader_charge_e": 2.73}, "O": {"coordination": 3.4, "bond_A": 2.116, "bader_charge_e": -1.37}}, "mean_anion_shifts_from_fluorite_A": {"tetragonal_along_a": 0.247, "polar_along_c": -0.109, "antipolar_along_c": 0.103}, "mean_stress_in_the_plane_GPa": -16.3}, "gap_eV": {"r²SCAN+rVV10": 4.13, "HSE06": 5.25}}}, "across the cation planes": {"motion": "The threefold oxygens go on through a plane of cations, by the Pbcm structure. That moves charge the opposite way to the other two routes.", "barrier_meV_per_formula_unit": {"r²SCAN+rVV10": 122.1, "HSE06": 138.0}, "polarisation_uC_per_cm2": {"r²SCAN+rVV10": 65.8, "r²SCAN": 66.6, "PBEsol": 66.1, "LDA": 67.1}, "reversed_state's_energy_meV_per_formula_unit": {"r²SCAN+rVV10": 3.0, "r²SCAN": 3.1, "PBEsol": 2.6, "LDA": 2.4}, "no_field": "In r²SCAN+rVV10, r²SCAN, PBEsol and LDA the band takes another way, or is too irregular for one.", "r²SCAN+rVV10": {"note": "A structure on the way lies below both polar states, so they're only metastable against it.", "anions'_mean_travel_against_the_cations_A": 0.688, "effective_charge_of_an_anion_over_that_travel_e": -1.96, "images": {"charge_switched_uC_per_cm2": [0.0, 6.6, 13.9, 22.3, 31.3, 40.7, 49.3, 57.8, 65.8, 69.9, 74.5, 86.8, 92.2, 101.2, 109.7, 118.0, 125.3, 131.7], "energy_meV_per_formula_unit": [0.0, 8.9, 35.0, 65.8, 94.8, 115.2, 121.7, 114.2, 93.6, -67.7, 92.9, 109.7, 106.7, 89.0, 60.5, 30.5, 9.8, 3.0], "largest_force_left_eV_per_A": 0.07}}, "top": {"r²SCAN+rVV10": {"a_b_c_A": [5.093, 4.885, 5.172], "volume_per_cation_site_A3": 32.17, "by_element": {"Gd": {"coordination": 6.1, "bond_A": 2.281, "bader_charge_e": 2.17}, "Hf": {"coordination": 6.3, "bond_A": 2.101, "bader_charge_e": 2.71}, "O": {"coordination": 3.2, "bond_A": 2.099, "bader_charge_e": -1.36}}, "mean_anion_shifts_from_fluorite_A": {"tetragonal_along_a": 0.375, "polar_along_c": 0.554, "antipolar_along_c": 0.566}, "mean_stress_in_the_plane_GPa": -9.8}, "gap_eV": {"r²SCAN+rVV10": 3.67, "HSE06": 4.76}}}}, "easiest_uniform_route": {"r²SCAN+rVV10": "by the tetragonal structure or with the layers changing roles (within 2 meV)", "HSE06": "by the tetragonal structure or with the layers changing roles (within 2 meV)"}, "lowest_free_path_found": {"search": "PET-MAD relaxed 14 paths, towards 3 reversed states. The one that was kept, by its r²SCAN+rVV10 top, began as the route across the cation planes, taken by single rows of oxygen. It has 7 high summits in PET-MAD, of which r²SCAN+rVV10 refined 2.", "barrier_meV_per_formula_unit": {"r²SCAN+rVV10": 25.8, "r²SCAN": 25.0, "PBEsol": 24.1, "LDA": 26.2, "HSE06": 25.7}, "PET-MAD": {"deepest_well_on_the_way_under_both_polar_states_meV_per_formula_unit": 39}, "r²SCAN+rVV10": {"barrier_eV_per_cell": 0.83, "barrier_over_the_lowest_uniform_one": 0.35, "rows_of_oxygen_at_the_top": {"under a fifth of the way": 0, "on their way": 1, "over four fifths of the way": 7}}, "top": {"r²SCAN+rVV10": {"a_b_c_A": [5.093, 4.885, 5.198], "angles_deg": [91.7, 90.3, 90.0], "volume_per_cation_site_A3": 32.32, "by_element": {"Gd": {"coordination": 6.4, "bond_A": 2.272, "bader_charge_e": 2.19}, "Hf": {"coordination": 6.6, "bond_A": 2.103, "bader_charge_e": 2.71}, "O": {"coordination": 3.3, "bond_A": 2.106, "bader_charge_e": -1.36}}, "mean_anion_shifts_from_fluorite_A": {"tetragonal_along_a": 0.281, "polar_along_c": 0.915, "antipolar_along_c": 0.91}, "mean_stress_in_the_plane_GPa": -14.9}, "gap_eV": {"r²SCAN+rVV10": 3.85, "HSE06": 4.96}}}, "changes": {"from": "HfO2 with Gd on 6.25% of the cation sites and compensating vacancies on 1.56% of the O sites, as a (001) film at 0% biaxial strain", "the barrier to uniform reversal by the tetragonal structure, in meV per formula unit": {"r²SCAN+rVV10": 0.7, "r²SCAN": 1.2, "PBEsol": -2.5, "LDA": -5.4, "HSE06": -3.6, "methods_agree_on_the_sign": "too close to tell"}, "the barrier to uniform reversal with the layers changing roles, in meV per formula unit": "Not compared, as the two cases' bands pass by different structures halfway.", "the barrier to uniform reversal across the cation planes, in meV per formula unit": {"r²SCAN+rVV10": -39.8, "HSE06": -50.7, "methods_agree_on_the_sign": "yes among these, but there is no value in r²SCAN, PBEsol and LDA"}, "the barrier on the lowest free path found, in meV per formula unit": {"r²SCAN+rVV10": -8.4, "r²SCAN": -8.4, "PBEsol": -7.1, "LDA": -7.6, "HSE06": -9.0, "methods_agree_on_the_sign": "yes", "note": "The other case's record lists a doubt on this."}, "the polarisation that reverses by the tetragonal structure, in μC/cm²": {"r²SCAN+rVV10": 8.2, "r²SCAN": 8.7, "PBEsol": 8.0, "LDA": 6.9, "methods_agree_on_the_sign": "yes"}, "the polarisation that reverses across the cation planes, in μC/cm²": {"r²SCAN+rVV10": -1.2, "r²SCAN": -1.7, "PBEsol": -0.9, "LDA": 0.3, "methods_agree_on_the_sign": "too close to tell"}}, "r²SCAN+rVV10_structure_at_the_top_by_the_tetragonal_structure": {"cell_A": [[10.187, 0.0, 0.0], [0.0, 9.77, 0.0], [0.002, -0.165, 10.335]], "fractional_positions": {"Gd": "0.9917 0.0028 0.0245; 0.2507 0.5055 0.2781", "Hf": "0.9898 0.0069 0.5304; 0.0133 0.2441 0.2806; 0.0006 0.2528 0.7784; 0.9960 0.5065 0.0284; 0.9947 0.5012 0.5252; 0.0115 0.7520 0.2747; 0.0066 0.7453 0.7772; 0.2565 0.0019 0.2751; 0.2536 0.0012 0.7747; 0.2367 0.2394 0.0136; 0.2376 0.2423 0.5326; 0.2517 0.5033 0.7767; 0.2456 0.7510 0.0241; 0.2389 0.7433 0.5295; 0.4945 0.0042 0.0234; 0.4885 0.0066 0.5279; 0.5147 0.2394 0.2830; 0.5022 0.2520 0.7776; 0.5093 0.5109 0.0121; 0.4908 0.5067 0.5245; 0.5118 0.7432 0.2763; 0.5036 0.7514 0.7723; 0.7638 0.0080 0.2819; 0.7524 0.0070 0.7755; 0.7368 0.2489 0.0310; 0.7400 0.2464 0.5311; 0.7624 0.5071 0.2785; 0.7590 0.5093 0.7766; 0.7419 0.7530 0.0277; 0.7411 0.7450 0.5257", "O": "0.1457 0.1262 0.1547; 0.1105 0.1108 0.4007; 0.1369 0.1136 0.6504; 0.1141 0.1282 0.8935; 0.1101 0.3696 0.1354; 0.1501 0.3597 0.4010; 0.0915 0.3648 0.6402; 0.1498 0.3712 0.8865; 0.1391 0.6257 0.1389; 0.1052 0.6225 0.4057; 0.1409 0.6145 0.6524; 0.1089 0.6201 0.8982; 0.1080 0.8680 0.1440; 0.1720 0.8581 0.3805; 0.0860 0.8593 0.6282; 0.1524 0.8652 0.8813; 0.3890 0.1620 0.1426; 0.3601 0.1395 0.4030; 0.3875 0.1345 0.6541; 0.3575 0.1249 0.8972; 0.4185 0.3918 0.3701; 0.3430 0.3872 0.6327; 0.3934 0.3758 0.9054; 0.3956 0.6213 0.1391; 0.3688 0.6485 0.4052; 0.3891 0.6339 0.6491; 0.3620 0.6292 0.8934; 0.3456 0.8984 0.1248; 0.4226 0.9022 0.3671; 0.3402 0.8891 0.6284; 0.4003 0.8829 0.8816; 0.6396 0.1098 0.1491; 0.6146 0.1084 0.4038; 0.6351 0.1191 0.6505; 0.6029 0.1290 0.8990; 0.5738 0.3602 0.1293; 0.6693 0.3532 0.3753; 0.5891 0.3635 0.6316; 0.6495 0.3783 0.8869; 0.6487 0.6136 0.1451; 0.6118 0.6084 0.3974; 0.6402 0.6162 0.6479; 0.6123 0.6300 0.8936; 0.5845 0.8540 0.1240; 0.6687 0.8511 0.3708; 0.5874 0.8623 0.6283; 0.6483 0.8778 0.8884; 0.8826 0.1476 0.1564; 0.8637 0.1423 0.4032; 0.8881 0.1403 0.6488; 0.8493 0.1444 0.8934; 0.8399 0.3961 0.1250; 0.9132 0.3968 0.3742; 0.8416 0.3917 0.6317; 0.9040 0.3945 0.8814; 0.8955 0.6376 0.1487; 0.8605 0.6407 0.3980; 0.8904 0.6391 0.6461; 0.8597 0.6380 0.8991; 0.8392 0.8852 0.1388; 0.9191 0.8992 0.3753; 0.8310 0.9006 0.6168; 0.8953 0.8874 0.8630"}}, "notes_on_the_results": {"doubts": ["In r²SCAN the band across the cation planes settled on another way than in r²SCAN+rVV10, so its top (131.9 meV per formula unit) isn't counted as this route's barrier.", "In PBEsol the band across the cation planes settled on another way than in r²SCAN+rVV10, so its top (120.7 meV per formula unit) isn't counted as this route's barrier.", "In LDA the band across the cation planes settled on another way than in r²SCAN+rVV10, so its top (119.3 meV per formula unit) isn't counted as this route's barrier.", "In PET-MAD the free path passes through a structure 39 meV per formula unit below both polar states. The barrier that is given counts from the start, and the climb out of that structure is larger."]}, "run_times": ["tighter r²SCAN+rVV10 relaxations of the phases in our DFT code, 7 runs (95 atoms): 67 to 100 s each on 8 vCPUs (AMD EPYC, AMD EPYC 9755).", "one route's r²SCAN+rVV10 relaxations and elastic bands in our DFT code, with starts and steps from PET-MAD, 4 runs (95 atoms): 1,083 to 3,907 s each on 8 vCPUs (AMD EPYC 9755).", "a search for paths with PET-MAD, and its r²SCAN+rVV10 saddles in our DFT code, 2 runs (95 atoms): 1,218 to 2,119 s each on 16 vCPUs (Intel Xeon 6975P-C).", "r²SCAN+rVV10 single points in our DFT code, with a search for lower electronic states and Bader charges (95 atoms): 2,257 s on 8 vCPUs (AMD EPYC 9755).", "the phases, bands and saddle relaxed again in r²SCAN, in our DFT code, with steps from PET-MAD (95 atoms): 6,317 s on 8 vCPUs (AMD EPYC 9755).", "tighter r²SCAN relaxations of the phases in our DFT code (95 atoms): 363 s on 8 vCPUs (AMD EPYC 9755).", "r²SCAN single points in our DFT code, with a search for lower electronic states (95 atoms): 1,306 s on 8 vCPUs (AMD EPYC 9755).", "the phases, bands and saddle relaxed again in PBEsol, in our DFT code, with steps from PET-MAD (95 atoms): 5,585 s on 8 vCPUs (Intel Xeon 6975P-C).", "tighter PBEsol relaxations of the phases in our DFT code (95 atoms): 289 s on 8 vCPUs (AMD EPYC 9755).", "PBEsol single points in our DFT code, with a search for lower electronic states (95 atoms): 899 s on 8 vCPUs (AMD EPYC 9755).", "the phases, bands and saddle relaxed again in LDA, in our DFT code, with steps from PET-MAD (95 atoms): 5,407 s on 8 vCPUs (AMD EPYC 9755).", "tighter LDA relaxations of the phases in our DFT code (95 atoms): 223 s on 8 vCPUs (AMD EPYC 9755).", "LDA single points in our DFT code, with a search for lower electronic states (95 atoms): 565 s on 8 vCPUs (AMD EPYC 9755).", "HSE06 single points in our DFT code, with a search for lower electronic states (95 atoms): 91 s on one H100.", "r²SCAN+rVV10 single points in our DFT code, with a search for lower electronic states and Berry phases (95 atoms): 3,150 s on 8 vCPUs (AMD EPYC 9755).", "r²SCAN single points in our DFT code, with a search for lower electronic states and Berry phases (95 atoms): 3,342 s on 8 vCPUs (AMD EPYC 9755).", "PBEsol single points in our DFT code, with a search for lower electronic states and Berry phases (95 atoms): 2,434 s on 8 vCPUs (AMD EPYC 9755).", "LDA single points in our DFT code, with a search for lower electronic states and Berry phases (95 atoms): 2,296 s on 8 vCPUs (AMD EPYC 9755)."]}